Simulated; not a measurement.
{"property": "core-level binding energies and their shifts (XPS)", "surface": "amorphous SiO₂ with 4.1 Si–CH₃ per nm²", "species": "benzaldehyde (benzaldehyde), adsorbed whole. No atom of it is within bonding distance of the surface, and it has no ordinary hydrogen bond.", "structure_from": "r²SCAN+rVV10 in our DFT code relaxed it, after a search with a learned potential. It's the lowest structure found in which the adsorbate stays whole, but the search also met a lower product of a reaction. In that functional it lies at -0.75 eV from the clean slab and the free adsorbate.", "series": ["Core levels after adsorption of aldehydes and ketones on amorphous SiO₂ with 4.1 Si–CH₃ per nm², changing the groups on the carbonyl", "Core levels after adsorption of substituted benzenes on amorphous SiO₂ with 4.1 Si–CH₃ per nm², changing the substituent", "Core levels after adsorption of benzaldehyde on the metals, nitrides and oxides that meet in selective deposition, changing the surface", "Core levels after adsorption of benzaldehyde on amorphous SiO₂, changing how the surface is ended"], "slab": "The slab was cut from a glass that the learned potential PET-MAD-S 1.6 quenched from the melt, and that r²SCAN+rVV10 relaxed to zero stress. Its lower part is held, and the cut bonds there are capped with H or OH. That potential chose which silanols to condense, and annealed the top, and r²SCAN+rVV10 then chose among several forms. CH₃ took the place of every silanol's OH, and one Si bears two. Here its cell has 55 O, 29 Si, 30 H and 13 C in all, on 1.45 nm², which makes 0.69 of the added species per nm². This is one patch of 1.5 nm² of one glass, whose sites differ from each other and from other patches'. It has strained small rings, and hollows about 5 Å deep. Its CH₃ are crowded, so taking one off can also release strain.", "definition": "A binding energy is the energy that takes one electron out of that atom's core shell, with the other electrons relaxed and the nuclei held, as in the main line of an X-ray photoelectron spectrum (XPS). It counts from the clean face's vacuum level, with the substrate's own lines held where they are on the clean face, as spectra are aligned in practice. A measured spectrum counts from the sample's Fermi level, and so lies several eV lower, so it's the distances between the lines here, the substrate's included, that compare with one. A shift is this line less the other, so that a positive one is a higher binding energy. Its initial-state part is the change in the depth of the shell's Kohn–Sham level without a hole, and its final-state part is the rest, which is negative where the hole is better screened. Satellites, multiplets and vibrations are left out.", "method": "Plane-wave PAW DFT in VASP 6.6.1, in r²SCAN, HSE06 and PBEsol, all on that one structure, with a cutoff of 450 eV, real-space projectors, Gaussian smearing of 0.05 eV, the Γ point, and the Coulomb kernel cut off across the vacuum. The PAW files are O, Si_GW, H and C. Each energy is the difference of two self-consistent total energies, with and without the hole (ΔSCF). The hole is spherical and has no spin, and the rest of the core is frozen. The runs have no spin. The electron leaves the slab. Our own classical correction turns the thin slab, with a hole in every cell, into a thick solid with one hole. It treats the hole as a charge in a layered dielectric (after Komsa and Pasquarello, Phys. Rev. Lett. 110, 095505, 2013), whose permittivity is the slab's own answer to a field in r²SCAN. With a hole the bands' fillings are held, with few or no empty bands, so VASP's warnings of too few bands and of their order are expected. The energy is minimised until a step gains under 3 meV, or for at most 16 steps (twice, if those still gain over 30), in PBEsol from the ground state's orbitals, and then in each other functional from the last one's. That aims at the state which grows out of the ground state, though where the hole pulls an empty level down, electrons can drift into it. Charges are Bader's, from critic2, and count the hole's own. They're only a rough guide to a shift, since a hole makes its atom's basin swell, and the border between two atoms of one element moves easily. So a species' gain of Bader electrons overstates what the hole draws from the slab, most of all where its atom is bonded to the surface. A bond here is a distance within about 0.4 Å of the sum of two covalent radii.", "scale": "The calculation gives only differences, so each functional is made to match one measured line of each element, which no shift depends on: O 1s at 539.9 eV in H2O gas (as given by Ozaki et al., 2016); C 1s at 290.84 eV in CH4 gas (as given by Wang and Chong, 2025); Si 2p3/2 at 107.1 eV in SiH4 gas (our estimate from the 107.3 eV that Ozaki et al., 2016 give for Si 2p, which we take for the doublet's centre).", "known_errors": "Our lab check was on OH, water and small molecules on oxides, half of them on TiO₂. r²SCAN missed 14 measured shifts between two lines of one element in one sample by 0.30 eV on average, or 11% of their mean size (HSE06 by 0.31 eV and PBEsol by 0.29 eV), and by 1.1 at most, and had the right sign in 14 of the 14 of 0.2 eV or more. It missed 4 distances between lines of unlike elements by 0.34 eV on average, or 0.16% (HSE06 by 0.26 eV and PBEsol by 0.53 eV), and by 0.5 at most. That met our own marks. It had no case like this one, with such a species on this sort of substrate, so these values' errors may be larger. On the molecules by which we chose the PAW files, r²SCAN's shifts differed on average from those of all-electron PySCF, whose whole core relaxes, by 0.03 eV for O (2%; 8 molecules; 0.05 eV in the final-state part alone), 0.05 eV for C (1%; 10 molecules; 0.03 eV in the final-state part alone) and 0.18 eV for Si (7%; 6 molecules; 0.11 eV in the final-state part alone). In tests on a few insulators and semiconductors, a line moved by 0.03 eV on average and 0.16 at most with the holes twice as far apart, at the same coverage (21 holes, in PBEsol); by 0.03 eV on average and 0.10 at most with a thicker slab (9 holes, in PBEsol); by 0.01 eV on average and 0.08 at most with a finer k-mesh (15 holes, in PBEsol); by 0.03 eV on average and 0.13 at most with a cutoff of 600 eV and exact projectors (9 holes, in r²SCAN). Between our thin slabs of one compound, the distance of the substrate's own lines from each other varies by up to about 0.4 eV (0.7 in SrTiO₃). No shift of a surface species from a free molecule was checked against measurements, and such a one also has the error of the face's vacuum level. The lines are for this coverage, and include the field of the species in the other cells. In three PBEsol tests outside metals, a quarter of the coverage moved a line by 0.14 to 0.37 eV, or 14 to 27% of the species' change to the vacuum level. A line also depends on its structure: bonds 0.02 Å shorter moved one molecule's Hf 4f by 0.22 eV.", "substrate": {"about": "Its own lines are of a hole on one atom near the clean slab's middle, which is only 5 Å under its outermost atoms, moved by their initial-state shifts to the mean of that element's atoms there.", "binding_energy_eV": {"Si 2p3/2": {"r²SCAN": 108.09, "HSE06": 108.1, "PBEsol": 107.83}, "O 1s": {"r²SCAN": 537.34, "HSE06": 537.28, "PBEsol": 537.31}}, "standard_deviation_of_those_atoms'_levels_in_r²SCAN_eV": {"Si": 0.22, "O": 0.18}, "electronic_permittivity_in_the_slab's_middle_in_r²SCAN": 2.3, "change_of_the_vacuum_level_from_the_clean_face's_in_r²SCAN_eV": -0.16}, "lines": [{"line": "O 1s", "atom": "O1", "which_is": "O in benzaldehyde (which has no bond to the surface), bonded to C", "atoms_like_it_with_itself": 1, "bond_lengths_ang": {"C": [1.21]}, "height_over_the_clean_face's_outermost_heavy_atom_ang": -2.1, "binding_energy_eV": {"r²SCAN": 536.3, "HSE06": 536.26, "PBEsol": 536.34}, "shifts": [{"from": "the substrate's own line", "eV": {"r²SCAN": -1.03, "HSE06": -1.02, "PBEsol": -0.97}, "initial-state_part_in_r²SCAN_eV": -0.41, "final-state_part_in_r²SCAN_eV": -0.62}, {"from": "free benzaldehyde's O bonded to C", "eV": {"r²SCAN": -1.1, "HSE06": -1.14, "PBEsol": -1.16}, "initial-state_part_in_r²SCAN_eV": -0.13, "final-state_part_in_r²SCAN_eV": -0.97}], "in_r²SCAN": {"bader_charge_without_and_with_the_hole_e": [-1.14, -0.68], "species'_gain_of_bader_electrons_with_the_hole": 0.08, "correction_for_the_hole's_images_already_included_eV": 2.2}}, {"line": "C 1s", "atom": "C2", "which_is": "C in benzaldehyde (which has no bond to the surface), bonded to H, O and C", "atoms_like_it_with_itself": 1, "bond_lengths_ang": {"H": [1.11], "O": [1.21], "C": [1.47]}, "height_over_the_clean_face's_outermost_heavy_atom_ang": -2.3, "binding_energy_eV": {"r²SCAN": 291.82, "HSE06": 292.01, "PBEsol": 291.7}, "shifts": [{"from": "free benzaldehyde's C bonded to H, O and C", "eV": {"r²SCAN": -1.21, "HSE06": -1.23, "PBEsol": -1.28}, "initial-state_part_in_r²SCAN_eV": -0.22, "final-state_part_in_r²SCAN_eV": -0.99}], "in_r²SCAN": {"bader_charge_without_and_with_the_hole_e": [0.99, -0.12], "species'_gain_of_bader_electrons_with_the_hole": 0.09, "correction_for_the_hole's_images_already_included_eV": 2.2}}, {"line": "C 1s", "atom": "C3", "which_is": "C in benzaldehyde (which has no bond to the surface), bonded to H and 2 C", "atoms_like_it_with_itself": 5, "bond_lengths_ang": {"H": [1.08], "C": [1.38, 1.4]}, "height_over_the_clean_face's_outermost_heavy_atom_ang": 0.0, "binding_energy_eV": {"r²SCAN": 289.67, "HSE06": 289.7, "PBEsol": 289.7}, "shifts": [{"from": "free benzaldehyde's C bonded to H and 2 C (the one at 290.63 eV in r²SCAN, 1.38 and 1.40 Å from its heavy neighbours)", "eV": {"r²SCAN": -0.96, "HSE06": -0.98, "PBEsol": -1.02}, "initial-state_part_in_r²SCAN_eV": -0.12, "final-state_part_in_r²SCAN_eV": -0.84}], "in_r²SCAN": {"bader_charge_without_and_with_the_hole_e": [-0.08, -1.25], "species'_gain_of_bader_electrons_with_the_hole": 0.07, "range_of_the_like_atoms'_initial-state_shifts_from_this_one_eV": [-0.13, 0.08], "correction_for_the_hole's_images_already_included_eV": 2.29}}, {"line": "C 1s", "atom": "C4", "which_is": "C in benzaldehyde (which has no bond to the surface), bonded to 3 C", "atoms_like_it_with_itself": 1, "bond_lengths_ang": {"C": [1.39, 1.4, 1.47]}, "height_over_the_clean_face's_outermost_heavy_atom_ang": -1.4, "binding_energy_eV": {"r²SCAN": 289.72, "HSE06": 289.75, "PBEsol": 289.77}, "shifts": [{"from": "free benzaldehyde's C bonded to 3 C", "eV": {"r²SCAN": -1.07, "HSE06": -1.09, "PBEsol": -1.12}, "initial-state_part_in_r²SCAN_eV": -0.19, "final-state_part_in_r²SCAN_eV": -0.88}], "in_r²SCAN": {"bader_charge_without_and_with_the_hole_e": [-0.15, -1.24], "species'_gain_of_bader_electrons_with_the_hole": 0.08, "correction_for_the_hole's_images_already_included_eV": 2.24}}], "agreement_of_the_functionals": {"shifts_whose_sign_they_agree_on": 5, "shifts_whose_sign_they_disagree_on": 0, "their_mean_span": "0.06 eV, or 6% of the shifts' mean size"}, "clean_face's_top_atoms'_binding_energies_in_r²SCAN_eV": ["C bonded to 3 H and Si, 0.7 Å deep: 289.31", "O bonded to 2 Si, 1.6 Å deep: 537.11"], "structure": {"about": "In Å, with z along the outward normal. The atoms with lines are numbered, and the rest of the species and the slab's nearest atoms follow.", "cell_ang": [[12.048, 0.0, 0.0], [-0.184, 12.041, 0.0], [0.0, 0.0, 23.0]], "atoms": ["O1 0.00 0.00 0.00", "C2 -0.18 -1.17 -0.26", "C3 -1.00 -1.78 2.01", "C4 -0.68 -2.16 0.70", "C -1.47 -2.73 2.90", "C -1.63 -4.06 2.49", "C -1.32 -4.44 1.19", "C -0.85 -3.49 0.30", "H 0.03 -1.57 -1.28", "H -0.86 -0.75 2.30", "H -1.72 -2.45 3.92", "H -2.00 -4.80 3.20", "H -1.42 -5.47 0.88", "H -0.59 -3.77 -0.72", "O -0.56 0.34 -2.84", "H 2.10 0.41 1.43", "O -1.92 4.99 -1.15", "H 1.80 -1.32 1.53", "O -2.92 7.31 -2.19", "O -2.95 12.56 -0.64", "O 1.74 1.32 -1.93", "H -3.80 -0.98 2.11", "H 1.44 -3.56 2.14", "O 2.16 8.07 -0.86", "H -4.32 -5.97 1.34", "O -0.15 3.98 0.54", "Si 0.27 1.71 -2.48", "O 1.33 6.01 0.53", "C 2.58 -0.56 1.54", "O -0.76 2.58 -1.59", "O -3.23 9.96 -1.74", "Si -1.33 3.62 -0.48", "H 2.35 2.35 0.33", "O 3.30 -0.66 -1.27", "O -0.53 9.10 -4.41", "Si -3.62 8.70 -2.72", "Si -2.87 5.68 -2.27"]}, "run_times": ["the ground state of a slab in VASP, in PBEsol and then r²SCAN and then HSE06, with its answer to a field (127 atoms): 1,607 s on 16 vCPUs (Intel Xeon).", "a core hole of a slab in VASP, in PBEsol and then r²SCAN and then HSE06, 4 runs (127 atoms): 408 to 744 s each on 16 vCPUs (AMD EPYC, Intel Xeon)."]}